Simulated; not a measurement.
{"formula": "RbLiPu2S4", "space_group": "Cmcm", "property": "electric field gradients and quadrupole couplings", "method": {"name": "r²SCAN", "program": "dft", "known_error": "In our tests on 74 crystals, none a known magnet or with a U, 83 quadrupole couplings lay typically 10% from the measured ones, but small ones can be far off, and in four salts with nearly degenerate d orbitals Fe's Mössbauer splittings were mostly 1.6 to 3 times too large."}, "notes": ["The gradients are for atoms at rest. Vzz is the tensor's principal value of largest size. A coupling is the size of eQVzz/h, for the isotope's tabulated quadrupole moment Q (Stone, IAEA, INDC(NDS)-0833, 2021). A site's number counts its element's sites in the structure's order.", "Spin–orbit coupling is left out, which can move the gradients at and beside Pu. In our tests it moved some heavy elements' by next to nothing, and Bi's in Bi₂Se₃ by over half.", "The gradients are those of the magnetic state, whose order, uneven filling of the orbitals or slight distortion can give a site a gradient or an asymmetry that the structure's symmetry forbids. Where it makes a site's atoms differ, the largest is given. An NQR line leaves out the hyperfine field of that order, which would split it.", "The remaining notes are on the crystal's structure and ground state.", "A partly filled 5f shell has several states in r²SCAN, and a calculation can end in one that is up to 0.1 eV per atom above the lowest, with another gap and another ranking of the magnetic orders.", "r²SCAN puts the filled 5f levels of plutonium too high and the empty ones too low, so the real gap may be much wider than r²SCAN's.", "r²SCAN can choose the wrong magnetic order, or give one to a crystal that really has none."], "caution": "Some of these results are doubtful; see the notes after them.", "values": {"sites": {"Rb": {"Vzz_1e21_V_per_m2": -1.84, "asymmetry": 0.2, "isotope": "87Rb", "quadrupole_coupling_size_MHz": 5.94, "highest_NQR_line_MHz": 2.99}, "Li": {"Vzz_1e21_V_per_m2": -0.064, "asymmetry": 0.12, "Vzz_axis": "along a", "isotope": "7Li", "quadrupole_coupling_size_MHz": 0.062, "highest_NQR_line_MHz": 0.031}, "Pu": {"Vzz_1e21_V_per_m2": null}, "S1": {"Vzz_1e21_V_per_m2": -1.58, "asymmetry": 0.93, "isotope": "33S", "quadrupole_coupling_size_MHz": 2.65, "highest_NQR_line_MHz": 1.51}, "S2": {"Vzz_1e21_V_per_m2": -0.67, "asymmetry": 1.0, "isotope": "33S", "quadrupole_coupling_size_MHz": 1.13, "highest_NQR_line_MHz": 0.651}, "S3": {"Vzz_1e21_V_per_m2": -0.75, "asymmetry": 0.39, "isotope": "33S", "quadrupole_coupling_size_MHz": 1.26, "highest_NQR_line_MHz": 0.647}}}, "structure": {"cell": {"a": 4.132, "b": 13.931, "c": 14.119}, "sites": [["Rb", "4c", 0, 0.1081, 0.25], ["Li", "4c", 0, 0.8336, 0.25], ["Pu", "8f", 0, 0.3683, 0.0588], ["S", "4a", 0, 0, 0], ["S", "4c", 0, 0.4215, 0.25], ["S", "8f", 0, 0.2565, 0.6065]], "relaxed_in": "r²SCAN", "starting_structure": "a calculated one from the Alexandria database"}, "ground_state": {"method": "r²SCAN", "program": "dft", "energy_above_hull_meV_per_atom": 0, "magnetic_order": "ferromagnetic"}, "notes_on_the_results": {"notes": ["In 10²¹ V/m², Vzz comes out as +4.94 (asymmetry 0.53) at Pu. That isn't given as a value, since the f shell may be partly filled, and this calculation can't be relied on for which of its orbitals are filled.", "Where the asymmetry is near 1, Vzz's sign and axis say little.", "The remaining notes are on the crystal's structure and ground state.", "The ground state's moments on plutonium are the spins alone, without the orbital moments that spin–orbit coupling brings. The real moments on plutonium, and their order, may be quite different, or they may vanish.", "The gap depends on the magnetic order: on the k-points of the final runs in r²SCAN, an order with opposed spins at +1.1 meV per Pu has a gap about 0.6 eV wider than the given order's."]}, "run_times": {"this_property": ["r²SCAN single point with electric field gradients (16 atoms, 96 k-points, spin-polarised): 89 s on 16 vCPUs (Intel Xeon)."]}}